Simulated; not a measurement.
{"formula": "Rb2SnBr6", "space_group": "Fm-3m", "property": "relaxed structure and ground state", "method": {"name": "PBE0", "program": "dft", "in_general": "The crystal is relaxed with density functional theory in a plane-wave PAW code, using PBE0, a hybrid functional with a quarter of exact exchange, with spin. DFT starts from a learned potential's guess (PET-MAD or PET-OMat) where that lies near the starting structure, and from the starting structure too where the guess goes far. A few collinear magnetic orders are tried wherever a moment survives, and the relaxation keeps the starting symmetry unless such an order lowers it. All this is at 0 K, for perfectly ordered crystals, without zero-point energy, spin–orbit coupling, a Hubbard U or long-range dispersion forces. Here r²SCAN relaxes each crystal first and searches its magnetic orders. PBE0 then relaxes it again on a coarser k-mesh, and its energy is corrected to the usual mesh by the change that r²SCAN shows between the two. In HSE06, where we tested it, that leaves an error of about 2 meV per atom in an insulator, and up to 20 in a metal. Where both functionals give a crystal no moments and a gap of over 0.15 eV, and r²SCAN shows that the coarser mesh displaces its structure, that is corrected in the same way.", "caveats": ["PBE0 is meant for wide gaps. In our tests, those that it put under 5 eV were 0.5 eV too wide on average, though ZnO's and AgCl's were a little too narrow."]}, "structure": {"cell": {"a": 10.87}, "sites": [["Rb", "8c", 0.25, 0.25, 0.25], ["Sn", "4a", 0, 0, 0], ["Br", "24e", 0.2402, 0, 0]], "relaxed_in": "PBE0", "starting_structure": "a calculated one from the Materials Project", "before_relaxation": {"space_group": "Fm-3m", "cell": {"a": 10.782}, "sites": [["Rb", "8c", 0.25, 0.25, 0.25], ["Sn", "4a", 0, 0, 0], ["Br", "24e", 0.2432, 0, 0]]}}, "values": {"volume_Å3_per_atom": 35.68, "density_g_per_cm3": 3.98, "formation_energy_eV_per_atom": -1.335, "band_gap_eV": 3.25, "least_direct_gap_eV": 3.25, "magnetic_order": "none"}, "notes_on_the_results": {"notes": ["Relaxed Rb₂SnBr₆: space group Fm-3m, 9 atoms in the primitive cell, 35.68 Å³ per atom, 3.98 g/cm³", "Neighbours: Rb has 12 Br at 3.84 Å [RbBr₁₂ cuboctahedron]. Sn has 6 Br at 2.61 Å [SnBr₆ octahedron]. Br has 1 Sn at 2.61 Å and 4 Rb at 3.84 Å.", "Formation energy: −1.335 eV per atom, from bcc Rb (space group Im-3m), grey Sn (space group Fd-3m) and solid Br₂ (space group Cmce).", "Magnetism: no moments.", "r²SCAN had relaxed the crystal to 34.62 Å³ per atom.", "Band gap (PBE0): 3.25 eV, direct, at Γ. On this structure r²SCAN's gap is 1.87 eV, and direct. PBE0 is meant for wide gaps. In our tests, those that it put under 5 eV were 0.5 eV too wide on average, though ZnO's and AgCl's were a little too narrow."]}, "run_times": {"this_calculation": ["r²SCAN single point, 4 runs (9 atoms): from 4 s (16 k-points) to 16 s (3×3×3 k-mesh, spin-polarised) on 4 vCPUs, summing to 41 s.", "r²SCAN relaxation (9 atoms, 3×3×3 k-mesh, 5 steps): 4 s on 4 vCPUs (Intel Xeon 6975P-C).", "PBE0 relaxation (9 atoms, 16 k-points, 4 steps): 21 s on 16 vCPUs (Intel Xeon).", "r²SCAN single point with band energies, 2 runs (9 atoms, 3×3×3 k-mesh): 4 s (bands at 2 k-points) and 7 s (bands at 20 k-points) on 4 vCPUs (AMD EPYC).", "PBE0 single point (9 atoms, 3×3×3 k-mesh): 6 s on 16 vCPUs (AMD EPYC).", "Together these used 11 vCPU-minutes."]}}